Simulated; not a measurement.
{"formula": "Cu6IO8Br", "space_group": "Fm-3m", "property": "magnetic ground state among collinear orders", "method": {"name": "r²SCAN", "program": "dft", "known_error": "On insulators without a U in our tests, it told rightly whether a magnet has a net moment or is an antiferromagnet in 124 of 135, missed measured ordered moments by 0.4 μB on average, and gave an order to 9 of 22 that really have none. Its competing phases and elements may have used any of our builds. Put on one zero, their energies agreed within 0.13 meV per atom in nine of ten, but about one magnetic run in fifty ended in another state."}, "notes": ["The moments are spins alone, and a site's is that within a sphere whose radius is about 0.4 of its atom's shortest bond.", "The values with spin–orbit coupling rest on a further run, with no atom moved and the spins started along c. All the others leave it out."], "caution": "Some of these results are doubtful; see the notes after them.", "values": {"magnetic_order": "antiferromagnetic", "kind_of_order_is_decided_in_this_method": true, "net_moment_μB_per_formula_unit": 0.0, "site_moments_μB": {"Cu": [0.57, -0.57], "O": [0.06, -0.06]}, "with_spin_orbit": {"sizes_of_spin_moments_μB": {"Cu": 0.57}}, "without_it_on_the_same_k_points": {"sizes_of_spin_moments_μB": {"Cu": 0.57}}, "list_of_orders": [{"order": "the ground state's order (spins opposed in 2/3 of the Cu–Cu pairs at 3.27 Å, 2/3 of the bridged Cu–Cu pairs at 4.63 Å and 2/3 at 6.55 Å)", "energy_meV_per_magnetic_atom": -58}, {"order": "spins opposed in half of the Cu–Cu pairs at 3.27 Å, all of the bridged Cu–Cu pairs at 4.63 Å and none at 6.55 Å", "energy_meV_per_magnetic_atom": -58}, {"order": "spins opposed in 2/3 of the Cu–Cu pairs at 3.27 Å, 1/3 of the bridged Cu–Cu pairs at 4.63 Å and none at 6.55 Å", "energy_meV_per_magnetic_atom": -55}, {"order": "parallel spins", "energy_meV_per_magnetic_atom": 0}]}, "structure": {"cell": {"a": 9.248}, "sites": [["Cu", "24d", 0, 0.25, 0.25], ["I", "4a", 0, 0, 0], ["Br", "4b", 0.5, 0.5, 0.5], ["O", "32f", 0.141, 0.141, 0.141]], "relaxed_in": "r²SCAN", "starting_structure": "a calculated one, made by putting other elements into a structure from the Materials Project or the Crystallography Open Database and relaxing it with the learned potential PET-OMat"}, "ground_state": {"method": "r²SCAN", "program": "dft", "energy_above_hull_meV_per_atom": 6}, "notes_on_the_results": {"notes": ["By their coarse meshes of k-points, the list's energies can be several meV off.", "Spins are opposed in 2/3 of the Cu–Cu pairs at 3.27 Å and in 4/9 at 4.62 Å. The pairs that Br bridges at over 140° are Cu–Br–Cu at 6.54 Å (180°), 2/3 opposed.", "This is the lowest state found from 11 collinear starts. The list's distances and energies, per Cu, are from rougher runs with fewer k-points, on the structure relaxed from parallel spins. With the two compared states relaxed and with the full k-points, this state lies 64 meV per Cu below parallel spins. The list leaves out further states, from −52 up. In the list, the state at 0 is a metal.", "In its magnetic order, a distortion shifts atoms by up to 0.06 Å, which is averaged out in the structure that is given.", "Without a U, the gap in r²SCAN of a compound with moments on an open d shell can be several times too narrow."]}}